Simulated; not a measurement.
{"step": "HI* + O* → OH* + I*", "face": "ZrSi₂(021)", "about": "Part of a network of reactions for the thermal atomic layer deposition of ZrSi2 on itself. The slab was cut from the crystal at rev-vdW-DF2's lattice (a = 3.698, b = 14.789, c = 3.674 Å), and is 8.9 Å thick, with its lowest 56% of atoms held and Si outermost. In rev-vdW-DF2 it had the lowest surface energy, by only 2.8%, of 36 endings of 9 low-index faces that aren't polar, each in its smallest cell, at chemical potentials midway between those of the film's equilibria with its two neighbouring solids. In rev-vdW-DF2's tests of this slab with Cl, CO and an adatom, a finer k-mesh than the energies' moved an energy of adsorption by up to 0.02 eV (1.3%), a wider cell (where the site was the same) by 0.03 eV (2.3%), and more held layers by 0.10 eV (7.1%), where the percentages are of those energies' mean size. By rev-vdW-DF2's static energies this ending would take up more Si even at the film's Si-poor limit, so a lone fragment here binds to a face that would probably be partly covered.", "method": "Plane-wave PAW DFT in our DFT code. rev-vdW-DF2 made the structures and vibrations, from starts that learned potentials proposed, and r²SCAN+rVV10, optB88-vdW and RPBE are single points on those structures. optB88-vdW is close kin to rev-vdW-DF2, so their agreement shows little, and RPBE has no dispersion, so it binds large fragments too weakly. A star marks what is adsorbed. Each fragment is alone in its cell on a clean face, where a film that grows is crowded and rough. Energies are electronic, with no zero-point energy unless they say so. The slab is Zr18Si36, with its lowest 30 atoms held, in a cell of 0.92 nm² by 25 Å, with a dipole correction. Its k-mesh is 2×2 shifted for structures and 3×3 for energies, which are extrapolated from a Gaussian smearing of 0.2 eV. Each energy had a search for lower electronic states. rev-vdW-DF2's also tested for a magnet, and the other methods have spin only where it found one. Wavenumbers are with the slab held still, so by the reduced mass the stretch of a bond to one of its atoms is too low, by up to about half where that atom is much the lighter. Reactants and products are each at their lowest found, and apart, from runs that aren't among those timed here. Atoms count as bonded within 1.22 times the sum of their covalent radii plus 0.1 Å, and hollows of different stacking aren't told apart.", "search": "The learned potential PET-MAD began 18 scans and 40 guesses with the bonds half made, and refined the lowest, which it also tried at 24 other places. Another learned potential climbed from 32 copies of the lowest tops. DFT tried 4 of the lowest paths, and a lower one may exist. Moves between sites and conformers are taken to be faster than the step. One calculator jumped between all these structures, which is the likely cause of any warning on its trajectory's energy.", "known_errors": ["Against 15 barriers of small molecules on Ru, Rh, Ir and NiAl, derived from measurements (three are those of functionals that match molecular beams, one of them RPBE), the mean absolute error was 0.41 eV (46% of the mean size) in rev-vdW-DF2, 0.50 (55%) in r²SCAN+rVV10, 0.35 (39%) in optB88-vdW and 0.16 (18%) in RPBE. On average rev-vdW-DF2 put the 7 from the gas 0.56 eV (77%) too low, the 5 splittings on the surface 0.29 eV (31%) too low and the 3 recombinations 0.28 eV (22%) too high. In rev-vdW-DF2, 29 differences between them of over 0.2 eV (0.87 on average) were 58% off, and 86% had the right sign. So rev-vdW-DF2 missed our pass mark (0.2 eV and 25%, with differences under 50% off and 85% right in sign). RPBE met it. Trends between faces are barely tested. No measured case had a halogen, a precursor or a large ligand, or was on Mo or a silicide.", "A random 162 steps were searched again on PET-MAD alone, about three times as hard and from another seed. In rev-vdW-DF2 its top was over 0.1 eV lower (about 14% of a typical barrier) in 24, and that much higher in 11. Only 10 of the lower ones were converged saddles that lead to the products, and those were at most 0.5 eV lower.", "As a test of the program alone, VASP made r²SCAN+rVV10 single points on the same structures for 1099 steps of smaller fragments without spin. Its barriers differed from our DFT code's by a mean 0.004 eV (0.6% of their mean size), and by at most 0.03."], "outcome": "The top is a saddle that was converged on DFT's forces, with a negative curvature along its mode. DFT relaxations from its two sides gave the structures before and after it. Those could stop at 0.05 eV/Å, so either may be a shelf and no true minimum.", "top_above_the_reactants_eV": {"rev-vdW-DF2": 0.25, "r²SCAN+rVV10": 0.25, "optB88-vdW": 0.25, "RPBE": 0.21, "range": "0.04 eV, 17% of their mean size (0.00 eV without RPBE)"}, "reaction_energy_eV": {"rev-vdW-DF2": -1.35, "r²SCAN+rVV10": -1.65, "optB88-vdW": -1.25, "RPBE": -1.37, "range": "0.40 eV, 28% of their mean size (0.40 eV without RPBE)", "signs": "agree"}, "rates": {"about": "By transition-state theory, at kT/h over the highest in free energy of the top and the two sides, with no tunnelling, diffusion or count of equivalent paths. Where two fragments meet, a constant is per site, and is to be multiplied by both coverages. The adsorbate's atoms vibrate harmonically on a rigid slab, with imaginary modes and those under 50 cm⁻¹ raised to that, which understates the entropy of what is loosely bound.", "°C": [200, 300, 400], "forward": {"rev-vdW-DF2_zero_point_change_to_the_top_eV": -0.02, "rev-vdW-DF2_prefactor_over_the_top_at_300_°C_per_s": "1.5e+12", "log10_rate_constant_per_s": {"rev-vdW-DF2": [9.7, 10.1, 10.4], "r²SCAN+rVV10": [9.8, 10.2, 10.5], "optB88-vdW": [9.8, 10.2, 10.5], "RPBE": [10.2, 10.6, 10.8], "range": [0.5, 0.5, 0.4], "range_without_RPBE": [0.1, 0.1, 0.1]}}, "backward": {"rev-vdW-DF2_zero_point_change_to_the_top_eV": -0.15, "rev-vdW-DF2_prefactor_over_the_top_at_300_°C_per_s": "2.8e+12", "log10_rate_constant_per_s": {"rev-vdW-DF2": [-3.0, -0.3, 1.6], "r²SCAN+rVV10": [-6.1, -2.8, -0.5], "optB88-vdW": [-1.9, 0.6, 2.4], "RPBE": [-2.7, -0.1, 1.8], "range": [4.2, 3.4, 2.9], "range_without_RPBE": [4.2, 3.4, 2.9]}}}, "in_rev-vdW-DF2": {"apart": {"HI*": "I to 1 Zr", "O*": "O to 1 Si and 2 Zr", "I*": "I to 1 Si and 1 Zr", "OH*": "O to 1 Si and 1 Zr"}, "along_the_path": {"before": {"eV_against_the_top_on_the_structures_mesh": -0.06, "parting_I1–H2_Å": 1.65, "forming_H2–O3_Å": 1.91, "bonded": "O to 1 Si and 2 Zr"}, "top": {"eV_against_the_top_on_the_structures_mesh": 0.0, "parting_I1–H2_Å": 1.74, "forming_H2–O3_Å": 1.5, "bonded": "O to 1 Si and 2 Zr"}, "after": {"eV_against_the_top_on_the_structures_mesh": -0.94, "parting_I1–H2_Å": 2.71, "forming_H2–O3_Å": 0.98, "bonded": "I to 1 Si and 1 Zr; O to 1 Si and 2 Zr"}}, "at_the_top": {"bonds_to_the_slab_Å": {"O3–Si(s)": [1.73], "O3–Zr(s)": [2.28, 2.32]}, "own_bonds_Å": {"I1–H2": 1.74}, "bader_charge_e": -1.43, "bader_charges_e": {"I1": -0.19, "H2": 0.19, "O3": -1.44}, "work_function_eV": {"clean": 4.95, "with_it": 5.14}, "d_band_centre_of_the_bonded_atoms_when_clean_eV": 1.3, "largest_move_of_a_slab_atom_Å": 0.27, "wavenumbers_cm-1": "95i 6i 30 268 284 458 616 687 1178", "structure_Å": "I1 0.00 0.00 2.70; H2 -0.18 1.34 1.61; O3 -0.45 2.18 0.39; Zr(s) -1.14 0.48 -1.03; Zr(s) 0.83 3.42 -1.02; Si(s) -1.88 3.11 0.10"}}, "run_times": ["a search for a fragment's poses with the learned potential PET-MAD (56 atoms): 112 s on 16 vCPUs (AMD EPYC).", "a search for a step's saddles with the learned potential PET-MAD (57 atoms): 674 s on 16 vCPUs (Intel Xeon).", "rev-vdW-DF2 search for a saddle and its ends in our DFT code, with the learned potential PET-MAD choosing the steps, 2 runs (57 atoms): 200 to 389 s each on 16 vCPUs (AMD EPYC, Intel Xeon).", "rev-vdW-DF2 relaxation of a slab in our DFT code (54 atoms): 18 s on 16 vCPUs (AMD EPYC).", "rev-vdW-DF2 single point on a slab in our DFT code, with a search for lower electronic states, 3 runs (54 to 57 atoms): 11 to 117 s each on 16 vCPUs (AMD EPYC).", "r²SCAN+rVV10 single point on a slab in our DFT code, with a search for lower electronic states, 2 runs (54 to 57 atoms): 60 to 105 s each on 16 vCPUs (AMD EPYC, Intel Xeon).", "optB88-vdW single point on a slab in our DFT code, with a search for lower electronic states, 2 runs (54 to 57 atoms): 50 to 51 s each on 16 vCPUs (Intel Xeon).", "RPBE single point on a slab in our DFT code, with a search for lower electronic states, 2 runs (54 to 57 atoms): 16 to 21 s each on 16 vCPUs (AMD EPYC).", "searches for saddles and their ends with a learned potential, and not DFT (57 atoms): 20 s on one shared H100.", "rev-vdW-DF2 force constants of an adsorbate by finite differences in our DFT code (57 atoms): 552 s on 16 vCPUs (Intel Xeon)."]}